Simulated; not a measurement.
{"property": "adsorption energy", "adsorbate": "[Al(NMe2)3]2", "adsorbate_name": "tris(dimethylamido)aluminium dimer", "adsorbate_formula": "C12H36Al2N6", "surface": "bare Cu(111)", "series": ["Adsorption of [Al(NMe2)3]2 on the metals, nitrides and oxides that meet in selective deposition, changing the surface"], "definition": "The energy of the slab with one adsorbate, less those of the relaxed clean slab and the free adsorbate, so that a negative one means binding. It has no zero-point, thermal or spin–orbit term.", "method": "Plane-wave PAW DFT, with a dipole correction and Gaussian smearing of 0.2 eV, extrapolated to none. r²SCAN+rVV10 relaxed the slabs at a cutoff of 570 eV with a shifted 2×2 mesh, and their energies are single points with a shifted 3×3 mesh. rev-vdW-DF2 and vdW-DF2 each relaxed the lowest structure and its references again, with no search of its own (so a looser form may be lower in it) and with the slab scaled to its own lattice, at 510 eV (570 for vdW-DF2). The free adsorbate is in a box, at Γ with 0.01 eV of smearing, relaxed from a conformer that the learned potential OrbMol chose. The DFT code's cutoffs are the middle of a smooth edge, and its single points have its search for lower electronic states. The slab's runs have no spin.", "slab": "The slab was cut from the bulk crystal, with 4 atomic layers. The lowest 2 are held at the bulk's places. Its pattern was then repeated in a wider cell. Its cell has 108 Cu, and one adsorbate on one side, which is 0.67 per nm².", "search": "The learned potential PET-MAD with D3 and another learned potential proposed poses from 240 starts and 48 further moves. DFT took a few steps in 10 trials, and went on to relax 4. The search was for the whole molecule, and didn't look for its reactions, whose products may lie much lower. Starts were put in contact, so a barrier may lie between the gas and a structure here.", "known_errors": "Against 16 measured energies of NH₃ and small organic molecules on Cu, Ag, Au and Pt, r²SCAN+rVV10 failed our check. It missed them by 0.22 eV on average (31% of their mean), always binding too strongly, and changes between like cases by 0.22 eV (42%). The other methods' errors in the energies were 11% in rev-vdW-DF2, 34% in vdW-DF2 and 55% in RPBE (4 cases). None of those adsorbates had Al. Against the RPA on its own structures, on Cu, Ru, Mo and TiN, r²SCAN+rVV10 bound molecules more strongly by 0.42 eV on average (44%, in 38 cases), and atoms and radicals by 0.45 eV (12%, in 17). rev-vdW-DF2 did so by 21% and 13%. In 70 random cases, two searches that were at least as thorough as this one differed by over 0.05 eV in five (by up to 1.2 eV, or about 50%), and in a sixth only one of them found a minimum with the molecule whole. So a lower structure is missed in a few per cent or more. In 25 cases, 1.3 to 2 times the area moved the energy by 0.02 eV on average (1%), and 0.19 at most. On ten metallic faces two more held layers moved CO's and O's energies by 0.06 eV on average (2%), and by 0.13 at most.", "adsorption_energy_eV": {"r²SCAN+rVV10": -1.36, "rev-vdW-DF2": -0.91, "vdW-DF2": -0.8}, "agreement": "The 3 functionals agree on the sign. They span 0.56 eV, or 41% of r²SCAN+rVV10's value.", "log10_of_the_desorption_rate_per_s": {"about": "Only an estimate, which takes the binding energy for the barrier. Its prefactor of 1e16 per second is assumed, and could be off by two or three powers of ten. Each 0.1 eV of error in the energy is about another, and r²SCAN+rVV10 mostly binds too strongly, so the true rate is probably higher, and may lie outside the range. A reaction may come first.", "150 °C": {"r²SCAN+rVV10": 0, "range_over_the_functionals": [0, 6]}, "300 °C": {"r²SCAN+rVV10": 4, "range_over_the_functionals": [4, 9]}}, "in_r²SCAN+rVV10": {"geometry": {"about": "A bond here is a distance within 0.4 Å of the sum of two covalent radii, or 0.3 Å with H.", "binding": "2 of its N are each bonded to 1 Cu of the surface.", "bonds_to_the_surface": {"adsorbate N (which had bonds to 2 C and 1 Al) to surface Cu": {"ang": [2.24, 2.36], "bond_index_ICOBI": [0.16, 0.13]}}, "height_of_its_lowest_N_over_the_outermost_Cu_ang": 2.5, "its_most_changed_bonds_free_and_adsorbed_ang": {"Al–N": [[1.799, 1.888], [1.802, 1.876], [1.962, 2.01], [1.977, 1.974]], "C–N": [[1.444, 1.475], [1.444, 1.474], [1.447, 1.475], [1.444, 1.464]]}, "largest_move_in_the_slab_but_for_H_ang": {"Cu": 0.28}, "shortest_distance_to_its_periodic_images_ang": 5.39}, "parts_of_the_energy_eV": {"straining_the_slab": 0.3, "straining_the_adsorbate": 1.02, "between_its_periodic_images_without_the_slab": -0.02, "joining_the_two_in_those_shapes": -2.66}, "rVV10's_term_within_the_whole_eV": -1.13, "bader_charges_e": {"net_on_the_adsorbate's_atoms": 0.07, "at_its_closest_bonds_before_and_after": {"adsorbate N (which had bonds to 2 C and 1 Al)": [-1.48, -1.39], "surface Cu": [-0.03, 0.14]}}, "dipole_of_the_free_adsorbate_debye": 0.92, "work_function_clean_and_covered_eV": [4.94, 3.46], "d_band_centre_of_the_clean_site_from_the_fermi_level_eV": {"Cu": -2.6}, "other_relaxed_structures": [{"binding": "Its H is near enough to the surface's Cu for a long or partial bond.", "closest_bonds": ["adsorbate H (which had bonds to 1 C) to surface Cu, 2.07 Å"], "energy_from_the_same_zero_eV": -1.34}, {"binding": "Its H is near enough to the surface's Cu for a long or partial bond.", "closest_bonds": ["adsorbate H (which had bonds to 1 C) to surface Cu, 2.00 Å"], "energy_from_the_same_zero_eV": -1.28}], "structure": {"about": "In Å, from the slab's nearest atom, with z along the outward normal.", "cell_ang": [[13.081, 0.0, 0.0], [-6.541, 11.329, 0.0], [0.0, 0.0, 30.0]], "adsorbate": ["Al 0.64 1.27 2.99", "C 0.44 -1.55 2.58", "N -0.17 -0.25 2.22", "C -1.62 -0.42 2.47", "H 1.49 -1.58 2.29", "H -0.06 -2.36 2.04", "H 0.37 -1.76 3.65", "H -1.99 -1.29 1.91", "H -1.85 -0.60 3.52", "H -2.19 0.44 2.12", "C 0.63 4.15 2.47", "N -0.07 2.87 2.32", "C -1.46 3.12 2.72", "H 0.10 4.94 1.92", "H 0.66 4.50 3.52", "H 1.65 4.11 2.09", "H -1.94 3.83 2.02", "H -1.52 3.59 3.71", "H -2.06 2.22 2.72", "C 3.56 0.29 2.71", "N 2.56 1.15 3.37", "C 3.21 2.49 3.47", "H 4.40 0.09 3.39", "H 3.97 0.80 1.83", "H 3.13 -0.65 2.38", "H 3.42 2.88 2.47", "H 4.16 2.40 4.02", "H 2.59 3.21 4.00", "Al 2.23 0.54 5.22", "C 3.36 2.78 6.81", "N 3.22 1.38 6.48", "C 4.15 0.60 7.28", "H 2.69 3.41 6.23", "H 3.13 2.96 7.87", "H 4.38 3.14 6.64", "H 3.93 0.68 8.35", "H 5.18 0.94 7.13", "H 4.10 -0.46 7.00", "C 1.70 -1.70 6.72", "N 2.22 -1.25 5.45", "C 2.84 -2.36 4.76", "H 2.47 -2.21 7.32", "H 0.87 -2.42 6.60", "H 1.33 -0.87 7.33", "H 3.64 -2.81 5.38", "H 2.13 -3.17 4.54", "H 3.29 -2.06 3.82", "C 0.20 2.53 5.62", "N 0.39 1.22 4.98", "C -0.63 0.32 5.57", "H -0.84 2.86 5.54", "H 0.45 2.48 6.69", "H 0.82 3.30 5.16", "H -0.55 0.33 6.66", "H -1.64 0.66 5.31", "H -0.49 -0.70 5.23"], "nearest_atoms_of_the_slab": ["Cu 0.00 0.00 0.00", "Cu -0.02 5.09 -0.33", "Cu -2.23 -1.26 -0.33", "Cu 4.35 0.01 -0.32", "Cu -2.23 3.80 -0.31", "Cu -0.02 2.55 -0.02", "Cu -0.02 -2.54 -0.32", "Cu 2.18 3.80 -0.32", "Cu -2.24 1.28 -0.31", "Cu 2.18 -1.26 -0.32", "Cu 4.34 2.54 -0.30", "Cu 2.16 1.28 -0.30", "Cu 2.17 6.32 -0.30", "Cu -4.40 0.02 -0.29", "Cu -2.20 -3.77 -0.29", "Cu 6.52 1.28 -0.29", "Cu -2.21 6.31 -0.29", "Cu -0.02 7.58 -0.29", "Cu 2.17 -3.77 -0.29", "Cu 4.34 -2.51 -0.28", "Cu -4.39 -2.50 -0.28", "Cu -0.02 -5.03 -0.28", "Cu -4.39 5.05 -0.28", "Cu -4.40 2.53 -0.28", "Cu 4.34 5.05 -0.28", "Cu 6.52 -1.24 -0.28"]}}, "as_the_other_functionals_relaxed_it": {"rev-vdW-DF2": {"lattice_longer_by_percent": 1.3, "binding": "1 of its N is bonded to 1 Cu of the surface.", "bond_from_its_N_to_Cu_ang": 2.27}, "vdW-DF2": {"lattice_longer_by_percent": 5.4, "binding": "No atom of it is within bonding distance of the surface, and it has no ordinary hydrogen bond.", "distance_from_its_H_to_Cu_ang": 2.4}}, "orbital_levels_from_the_vacuum_eV": {"about": "An empty level within 1.2 eV of the vacuum is left out.", "r²SCAN+rVV10": {"free_adsorbate": {"highest_filled": -4.48}}}, "runs_below": "They are those on the slab with its adsorbate, and any that ran out of memory. The references' had like inputs, and are left out with their warnings. The first steps were stopped after six on purpose, which the DFT code can call a failure.", "run_times": ["relaxations with a learned potential, and not DFT (164 atoms): 68 s on one shared H100.", "search for poses with the learned potential PET-MAD-S 1.6.0 and D3 (164 atoms): 2,321 s on 16 vCPUs (Intel Xeon).", "r²SCAN+rVV10 first steps from several poses in the DFT code, 3 runs (164 atoms): 1,884 to 2,220 s each on 8 vCPUs (AMD EPYC).", "r²SCAN+rVV10 relaxation, 4 runs (164 atoms): 334 to 1,177 s each on 8 vCPUs (AMD EPYC).", "r²SCAN+rVV10 single point, 3 runs (164 atoms): 505 to 1,586 s each on 16 vCPUs (AMD EPYC).", "rev-vdW-DF2 relaxation (164 atoms): 1,053 s on 8 vCPUs (AMD EPYC).", "rev-vdW-DF2 single point (164 atoms): 112 s on 32 vCPUs (AMD EPYC).", "run in the DFT code that needed more memory: 214 s on 8 vCPUs (AMD EPYC).", "vdW-DF2 relaxation (164 atoms): 1,271 s on 16 vCPUs (AMD EPYC).", "vdW-DF2 single point (164 atoms): 154 s on 32 vCPUs (AMD EPYC)."]}